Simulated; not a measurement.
{"formula": "Cd5SeS4", "space_group": "R3m", "property": "point defect", "of": {"defect": "F on S's site", "site": ["S", "3a", 0, 0, 0.2461]}, "method": {"name": "HSE06 supercell at one k-point, with the atoms held where r²SCAN+rVV10 left them after a search in PBEsol, and corrected for its size", "program": "VASP 6.6.1, with our DFT code for the band gap and the permittivities, and pydefect 0.10.1 for the correction", "known_error": "Twenty donors' levels were 0.13 eV from measured ones on average, but the eight deeper than 0.1 eV were 0.3 off and the worst 1.2."}, "notes": ["A DX centre isn't ruled out, since the search has missed that deep state of charge −1 in other such donors. Only the nearest neighbours are listed, so longer bonds may be left out.", "A shallow level's depth isn't the hybrid's own, since the model takes its mass and permittivity from the study in r²SCAN.", "The remaining notes are on the crystal's structure and ground state.", "The gap in r²SCAN+rVV10 is typically 20 to 30% too narrow, by our tests."], "structure": {"cell": {"a": 4.171, "c": 51.133}, "sites": [["Cd", "3a", 0, 0, 0], ["Cd", "3a", 0, 0, 0.1965], ["Cd", "3a", 0, 0, 0.3987], ["Cd", "3a", 0, 0, 0.5955], ["Cd", "3a", 0, 0, 0.7976], ["Se", "3a", 0, 0, 0.6471], ["S", "3a", 0, 0, 0.0494], ["S", "3a", 0, 0, 0.2461], ["S", "3a", 0, 0, 0.4483], ["S", "3a", 0, 0, 0.8472]], "relaxed_in": "r²SCAN+rVV10", "starting_structure": "a calculated one from the Alexandria database"}, "values": {"host_band_gap_eV": 1.71, "stable_charges": [1, 0], "transition_levels": [{"charges": "+1/0", "above_valence_band_eV": 1.69, "below_conduction_band_eV": 0.03, "kind": "shallow donor"}]}, "ground_state": {"method": "r²SCAN+rVV10", "program": "our DFT code", "energy_above_hull_meV_per_atom": 7, "magnetic_order": "none"}, "notes_on_the_results": {"notes": ["Charges from +1 to −1 were calculated, in a supercell of 70 atoms whose images lie 11.0 Å apart. There, at one k-point, VASP relaxed twelve defect structures with PBEsol, and then, with r²SCAN+rVV10, the best at each charge that the defect held. A relaxation stops, often at its first step in the second functional, once it is predicted to gain under 4 meV more in the first or 8 meV in the second, and that gain is counted. One that runs out of steps may have up to 50 meV left. The size correction (after Kumagai and Oba) uses a static permittivity of 9.1 to 9.2 by axis. Of three sites it is on the one that is lowest at a charge of +1, by 0.02 and 0.04 eV in PBEsol. Its other charges were started only there, and on another site its levels may differ. Of the four sites that S has, only three were calculated.", "VASP then ran HSE06 on three of the defect's structures and on the perfect cell, with the atoms held. Those are the states that were stable in r²SCAN or might become so, and the hybrid hasn't tested any other charge. The valence-band top is the perfect cell's highest level, moved by r²SCAN's step from its k-point to the true top, and the gap of 1.7 eV is HSE06's by our DFT code.", "As the Fermi level rises through the gap, the defect's charge goes from +1 to 0. (+1/0) is shallow: no deeper state of its electron was found, and a hydrogen-like model with a calculated band mass of 0.15 free-electron masses binds it by roughly 0.025 eV. No negative state was found to be stable in the gap (though the crossing (+1/−1) lies only 0.21 eV inside the conduction band).", "Counting from the valence-band top, the study from r²SCAN+rVV10's energies, in the same gap, has (+1/−1) at 1.65 eV.", "At a charge of +1, it has 3 Cd at 2.37 Å, where S had 4 Cd at 2.54 Å, and lies 0.5 Å off the site."]}, "run_times": {"this_property": ["Our DFT code, r²SCAN single point, 2 runs (10 atoms): 5 s (49 k-points) and 12 s (196 k-points) on 4 vCPUs (Intel Xeon).", "Our DFT code, r²SCAN single point with band energies, 3 runs (10 atoms): from 11 s (100 k-points, bands at 4 k-points) to 26 s (49 k-points, bands at 3 k-points) on 4 vCPUs (Intel Xeon), summing to 53 s.", "Our DFT code, HSE06 single point (10 atoms, 100 k-points): 60 s on 16 vCPUs (Intel Xeon).", "Our DFT code, r²SCAN DFPT Γ-point phonons, permittivity and Born charges with their ground state (10 atoms, 121 k-points, 864-point k-mesh for the field's response in a reduced basis): 24 min on 16 vCPUs (Intel Xeon).", "pydefect, finite-size charge corrections, 19 runs: 2 to 5 s each on 4 vCPUs (Intel Xeon), summing to 48 s.", "Its runs, timed or not, include those on the perfect crystal, and the semilocal search for the defect's structures."]}}